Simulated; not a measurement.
{"formula": "Y2Bi", "space_group": "Pnma", "property": "electric field gradients and quadrupole couplings", "method": {"name": "r²SCAN+rVV10", "program": "dft", "known_error": "In our tests on 74 crystals, none a known magnet or with a U, 83 quadrupole couplings lay typically 10% from the measured ones, but small ones can be far off, and in four salts with nearly degenerate d orbitals Fe's Mössbauer splittings were mostly 1.6 to 3 times too large."}, "notes": ["The gradients are for atoms at rest. Vzz is the tensor's principal value of largest size. A coupling is the size of eQVzz/h, for the isotope's tabulated quadrupole moment Q (Stone, IAEA, INDC(NDS)-0833, 2021, and for Bi arXiv:2503.19488). A site's number counts its element's sites in the structure's order. The gradients are calculated with harder PAW data than usual, which can change the gradients at elements other than Bi by about a tenth.", "Spin–orbit coupling is left out, which can move the gradients at and beside Bi. In our tests it moved some heavy elements' by next to nothing, and Bi's in Bi₂Se₃ by over half.", "The gradients are those of the magnetic state, whose order, uneven filling of the orbitals or slight distortion can give a site a gradient or an asymmetry that the structure's symmetry forbids. Where it makes a site's atoms differ, the largest is given. An NQR line leaves out the hyperfine field of that order, which would split it.", "The remaining notes are on the crystal's structure and ground state.", "r²SCAN+rVV10 can give a metal moments that are too large, or that the real one lacks, and can choose the wrong order."], "caution": "Some of these results are doubtful; see the notes after them.", "values": {"sites": {"Y1": {"Vzz_1e21_V_per_m2": -2.55, "asymmetry": 0.2}, "Y2": {"Vzz_1e21_V_per_m2": 3.15, "asymmetry": 0.11}, "Bi": {"Vzz_1e21_V_per_m2": 20.8, "asymmetry": 0.15, "Vzz_axis": "at 62° to its shortest bond (to Y)", "isotope": "209Bi", "quadrupole_coupling_size_MHz": 212, "highest_NQR_line_MHz": 35.3}}}, "structure": {"cell": {"a": 7.97, "b": 4.479, "c": 9.933}, "sites": [["Y", "4c", 0.0556, 0.25, 0.1766], ["Y", "4c", 0.1317, 0.25, 0.5589], ["Bi", "4c", 0.2313, 0.25, 0.8648]], "relaxed_in": "r²SCAN+rVV10", "starting_structure": "a calculated one from the Alexandria database"}, "ground_state": {"method": "r²SCAN+rVV10", "program": "dft", "energy_above_hull_meV_per_atom": 47, "magnetic_order": "ferromagnetic"}, "notes_on_the_results": {"notes": ["By Löwdin's projections, Bi's p orbital along the axis of Vzz holds 1.27 electrons, and the two across it 1.29 each on average. These counts move charge from anions to cations, so they compare only between sites with like neighbours, and to about 0.03 electron. In our tests an imbalance of under 0.2 electron followed the gradient poorly.", "At Y1 and Y2, a coarser mesh of k-points may change the gradient by up to a quarter, or by 0.04 × 10²¹ V/m² where it is small.", "The remaining notes are on the crystal's structure and ground state.", "Another structure of this formula, one from OQMD in space group P4/nmm, lies 46 meV per atom below the crystal."]}, "run_times": {"this_property": ["r²SCAN+rVV10 single point with electric field gradients, 2 runs (12 atoms, spin-polarised, 800 eV cutoff): 3.4 min (270 k-points) and 3.8 min (540 k-points) on 16 vCPUs (Intel Xeon).", "r²SCAN+rVV10 single point (12 atoms, 280 k-points, spin-polarised): 81 s on 16 vCPUs (Intel Xeon).", "Together these used 2.3 vCPU-hours."]}}